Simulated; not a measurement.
{"formula": "WCoPt", "space_group": "Imm2", "property": "relaxed structure and formation energy", "method": {"name": "r²SCAN", "program": "our DFT code", "known_error": "On magnetic metals in our tests, it missed measured formation enthalpies by 0.08 eV per atom and volumes by 2% on average. Its competing phases and elements may have used any of our builds. Put on one zero, their energies agreed within 0.13 meV per atom in nine of ten, but about one magnetic run in fifty ended in another state."}, "notes": ["A learned potential took the relaxation's first steps, and DFT finished it. No distortion of lower symmetry was looked for, except any that an order of spins or orbitals brings, so the crystal may be unstable against one.", "The values with spin–orbit coupling rest on a further run, with no atom moved and the spins started along c. All the others leave it out. In our tests on six compounds, our DFT code and VASP differed by 0.01 eV per atom on average in the coupling's effect on the formation energy.", "The hull is built from a list of measured and predicted phases of these elements, in the same method. Most of those were relaxed by a learned potential and then loosely by DFT, which in a few left the potential's cell as it was.", "In our tests the cohesive energies of 22 transition metals missed by 0.4 eV per atom on average, and a compound carries its elements' errors in proportion.", "The states at the Fermi level are averaged over about 0.1 eV.", "The formation energy is relative to bcc W, ferromagnetic fcc Co (lower in r²SCAN than its usual form) and fcc Pt.", "Our list of phases has no other structure of this formula, so none was compared.", "r²SCAN puts the magnetic metals Cr, Fe and Co too low in energy beside many of their compounds, so one that has been made can seem unstable, most of all where that element is among its competing phases. In our tests, the formation energies of CoSb, Co₂P, Zr₂Co, HfCo₂, FeGe, FeSi and Cr₃Si lay about 0.1 to 0.2 eV per atom above measured ones, but those of Pt's alloys with Cr or Fe (CrPt₃, FePt, FePt₃ and Fe₃Pt) lay about as far below.", "r²SCAN can give a metal moments that are too large, or that the real one lacks, and can choose the wrong order."], "values": {"formation_energy_eV_per_atom": -0.079, "energy_above_hull_meV_per_atom": 95, "cohesive_energy_eV_per_atom": 6.2, "band_gap_eV": 0.0, "states_at_fermi_level_per_eV_per_atom": 0.54, "unenhanced_sommerfeld_coefficient_mJ_per_K2_per_mol_of_atoms": 1.28, "density_g_per_cm3": 17.53, "volume_Å3_per_atom": 13.83, "magnetic_order": "antiferromagnetic", "kind_of_order_is_decided_in_this_method": true, "net_moment_μB_per_formula_unit": 0.0, "formation_energy_with_spin_orbit_eV_per_atom": -0.067, "band_gap_with_spin_orbit_eV": 0.0, "states_at_fermi_level_with_spin_orbit_per_eV_per_atom": 0.56, "dimensions_of_bonding": 3, "is_polar": true, "nearest_neighbours_Å": {"W–Co": 2.62, "W–Pt": 2.65}, "neighbours": {"W": "5 Co (4 at 2.62 and 1 at 2.84 Å), 5 Pt (1 at 2.65 and 4 at 2.71 Å) and 2 W at 2.75 Å [cuboctahedron]", "Co": "5 W (4 at 2.62 and 1 at 2.84 Å), 5 Pt at 2.69 Å and 2 Co at 2.75 Å [cuboctahedron]", "Pt": "5 W (1 at 2.65 and 4 at 2.71 Å), 5 Co at 2.69 Å and 2 Pt at 2.75 Å [cuboctahedron]"}, "lowest_mixture_of_other_formulas": [{"formula": "WPt2", "space_group": "Immm", "share_of_atoms": 0.5, "formation_energy_eV_per_atom": -0.348, "structure_is_from": "the Materials Project"}, {"formula": "Co", "share_of_atoms": 0.333}, {"formula": "W", "share_of_atoms": 0.167}], "energy_above_that_mixture_meV_per_atom": 95}, "structure": {"cell": {"a": 2.748, "b": 3.694, "c": 8.173}, "sites": [["W", "2a", 0, 0, 0], ["Co", "2a", 0, 0, 0.3473], ["Pt", "2a", 0, 0, 0.6758]], "relaxed_in": "r²SCAN", "before_relaxation": {"source": "a calculated one from the Alexandria database", "space_group": "Imm2", "cell": {"a": 2.723, "b": 3.745, "c": 8.226}, "sites": [["W", "2a", 0, 0, 0], ["Co", "2a", 0, 0, 0.3492], ["Pt", "2a", 0, 0, 0.6774]]}}, "run_times": {"relaxation_and_ground_state": ["The learned potential PET-OMat, first guess at the structure, which DFT may not use (3 atoms): 10 s on 4 vCPUs (AMD EPYC).", "Our DFT code, r²SCAN single point, 9 runs: from 8 s (3 atoms, 192 k-points, spin-polarised) to 28 s (6 atoms, 480 k-points, spin-polarised, light settings) on 4 vCPUs (AMD EPYC), summing to 2.7 min.", "Our DFT code, r²SCAN single point, 6 runs (spin-polarised): from 19 s (12 atoms, 256 k-points, light settings) to 2.3 min (12 atoms, 1,600 k-points) on 16 vCPUs (AMD EPYC), summing to 4.7 min.", "Our DFT code, r²SCAN relaxation (3 atoms, 960 k-points, spin-polarised, 6 steps): 31 s on 4 vCPUs (AMD EPYC).", "Our DFT code, r²SCAN relaxation, 5 runs (spin-polarised): from 18 s (6 atoms, 8×8×8 k-mesh, 6 steps) to 74 s (12 atoms, 240 k-points, 5 steps) on 16 vCPUs (AMD EPYC), summing to 3.3 min.", "Our DFT code, r²SCAN single point with band energies (6 atoms, 3,200 k-points, bands at 654 k-points, spin-polarised): 67 s on 16 vCPUs (AMD EPYC).", "Our DFT code, r²SCAN single point with density of states (6 atoms, 240 k-points, 1,920-point k-mesh for the density of states, spin-polarised): 17 s on 16 vCPUs (AMD EPYC).", "Our DFT code, r²SCAN+SOC single point with density of states (6 atoms, 240 k-points, 1,920-point k-mesh for the density of states): 28 s on 16 vCPUs (AMD EPYC).", "Together these used 2.9 vCPU-hours."]}}